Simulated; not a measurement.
{"formula": "NiGa", "space_group": "Pm-3m", "property": "relaxed structure and ground state", "method": {"name": "optB86b-vdW", "program": "VASP 6.6.1", "in_general": "The crystal is relaxed with density functional theory in VASP, a plane-wave PAW code, using optB86b-vdW, a nonlocal van der Waals functional, with spin. DFT starts from a learned potential's guess (PET-MAD or PET-OMat) where that lies near the starting structure, and from the starting structure too where the guess goes far. A few collinear magnetic orders are tried wherever a moment survives, and the relaxation keeps the starting symmetry unless such an order lowers it. All this is at 0 K, for perfectly ordered crystals, without zero-point energy, spin–orbit coupling or a Hubbard U. VASP gives the energies, forces and stresses, and our own optimiser moves the atoms and the cell, with the stress corrected for the finite cutoff."}, "values": {"volume_Å3_per_atom": 12.17, "density_g_per_cm3": 8.76, "formation_energy_eV_per_atom": -0.357, "band_gap_eV": 0.0, "magnetic_order": "none"}, "structure": {"cell": {"a": 2.898}, "sites": [["Ni", "1a", 0, 0, 0], ["Ga", "1b", 0.5, 0.5, 0.5]], "relaxed_in": "optB86b-vdW", "starting_structure": "a measured one from the Crystallography Open Database", "before_relaxation": {"space_group": "Pm-3m", "cell": {"a": 2.886}, "sites": [["Ni", "1a", 0, 0, 0], ["Ga", "1b", 0.5, 0.5, 0.5]]}}, "measured": ["Measured at an unlisted temperature: a = 2.886 Å (Guérin and Guivarc’h, Journal of Applied Physics 66, 2122, 1989; COD 1523760). The relaxed volume is 1.2% larger."], "notes_on_the_results": {"notes": ["Relaxed NiGa: space group Pm-3m, 2 atoms in the primitive cell, 12.17 Å³ per atom, 8.76 g/cm³", "Neighbours: Ni has 8 Ga at 2.51 Å and 6 Ni at 2.90 Å. Ga has 8 Ni at 2.51 Å and 6 Ga at 2.90 Å.", "Formation energy: −0.357 eV per atom, from ferromagnetic fcc Ni (space group Fm-3m) and α-Ga (space group Cmce).", "Magnetism: no moments. No lower state came from starting with parallel spins.", "Band gap (optB86b-vdW): none, so it is a metal. The density of states at the Fermi level, averaged over about 0.1 eV, is 0.42 per eV per atom."]}, "run_times": {"this_calculation": ["VASP, optB86b-vdW single point, 4 runs (2 atoms, light settings): from 12 s (1,458 k-points) to 17 s (1,458 k-points, spin-polarised) on 16 vCPUs, summing to 57 s.", "The learned potential PET-OMat, finite-difference Hessian to precondition DFT's relaxation, 2 runs (2 atoms): 12 to 13 s each on 4 vCPUs (AMD EPYC).", "VASP, optB86b-vdW relaxation, 2 runs (2 atoms, 3 steps): 41 s (2,048 k-points) and 63 s (4,394 k-points) on 16 vCPUs (AMD EPYC).", "VASP, optB86b-vdW single point with band energies (2 atoms, 2,048 k-points, bands at 176 k-points): 22 s on 16 vCPUs (AMD EPYC).", "Together these used 50 vCPU-minutes."]}}